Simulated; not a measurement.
{"formula": "Ac2NpO5", "space_group": "C2/c", "property": "magnetic ground state among collinear orders", "method": {"name": "r²SCAN+U (U = 1 eV on Np)", "program": "dft", "known_error": "Our tests don't give its error for the magnetic order of a compound of Np or Pu, and it can choose the wrong order, or give one to a crystal that really has none."}, "notes": ["The moments are spins alone, and a site's is that within a sphere whose radius is about 0.4 of its atom's shortest bond.", "The values with spin–orbit coupling rest on a further run, with no atom moved and the spins started along c. All the others leave it out. A small change in an actinide's spin doesn't show that the coupling matters little.", "The moments on neptunium are the spins alone, without the orbital moment, which opposes the spin and is usually as large or larger. The real moments on neptunium, and their order, may be quite different, or they may vanish.", "With spin–orbit coupling a gap in r²SCAN+U is usually too narrow, so it needn't be nearer the real one than the gap without."], "caution": "Some of these results are doubtful; see the notes after them.", "structure": {"cell": {"a": 12.472, "b": 5.895, "c": 8.261, "beta": 110.19}, "sites": [["Ac", "8f", 0.1719, 0.4726, 0.333], ["Np", "4a", 0, 0, 0], ["O", "4e", 0, 0.1672, 0.25], ["O", "8f", 0.14, 0.2416, 0.0354], ["O", "8f", 0.1532, 0.2473, 0.6029]], "relaxed_in": "r²SCAN+U (U = 1 eV on Np)", "starting_structure": "a calculated one from the Alexandria database"}, "values": {"magnetic_order": "ferromagnetic", "kind_of_order_is_decided_in_this_method": false, "net_moment_μB_per_formula_unit": 3.0, "magnetisation_T": 0.25, "site_moments_μB": {"Np": 2.58}, "with_spin_orbit": {"sizes_of_spin_moments_μB": {"Np": 2.44}, "net_spin_moment_μB_per_formula_unit": 2.86}, "without_it_on_the_same_k_points": {"sizes_of_spin_moments_μB": {"Np": 2.58}, "net_spin_moment_μB_per_formula_unit": 3.0}, "list_of_orders": [{"order": "parallel spins", "energy_meV_per_magnetic_atom": 0}, {"order": "spins opposed in none of the Np–Np pairs at 4.13 Å, all at 5.89 Å, half at 6.85 Å and half at 6.90 Å", "energy_meV_per_magnetic_atom": 0.1}, {"order": "spins opposed in none of the Np–Np pairs at 4.13 Å, none at 5.89 Å, all at 6.85 Å and all at 6.90 Å", "energy_meV_per_magnetic_atom": 0.2}, {"order": "spins opposed in half of the Np–Np pairs at 4.13 Å, none at 5.89 Å, half at 6.85 Å and none at 6.90 Å", "energy_meV_per_magnetic_atom": 2.1}, {"order": "spins opposed in all of the Np–Np pairs at 4.13 Å, none at 5.89 Å, all at 6.85 Å and none at 6.90 Å", "energy_meV_per_magnetic_atom": 4.1}]}, "ground_state": {"method": "r²SCAN+U", "program": "dft", "energy_above_hull_meV_per_atom": 38}, "notes_on_the_results": {"notes": ["By their coarse meshes of k-points, the list's energies can be several meV off.", "The magnetic order is undecided, since the lowest states are too close to rank with confidence. One of them has opposed spins and no net moment, and the values are for another.", "This is the lowest state found from nine collinear starts. The list's distances and energies, per Np, are from rougher runs with fewer k-points, on the structure relaxed from parallel spins. With the full k-points, and relaxed only where that promised a gain, the best other state lies 0.1 meV per Np higher. The gap depends on the order: in r²SCAN+U and on the same k-points, another state, with opposed spins and no net moment, has a gap that is 0.07 eV wider. In the rougher runs, an opposed order at +2.2 meV per Np has a gap in r²SCAN+U that is 0.14 eV wider than parallel spins'. The list leaves out further states, from +2.2 up.", "The electrons with a U may settle in several states, and this is the lowest that a search found in this cell."]}}